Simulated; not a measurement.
{"formula": "Fr2KCu2Cl6", "space_group": "C2/m", "property": "band gap", "method": {"name": "HSE06, without phonons or spin–orbit coupling", "program": "dft", "known_error": "In our tests on 44 magnetic insulators of 3d metals, HSE06 missed the measured gap, mostly an edge of absorption, by 0.7 eV on average, and was usually too wide."}, "notes": ["The least direct gap is taken within one spin.", "HSE06's band edges were sought on its k-mesh, at points where the ground state's bands lie at or near their edges, and where its own levels pointed to a narrower gap. So a place that symmetry doesn't fix is usually taken from those bands, and is only rough.", "HSE06 with spin–orbit coupling isn't set up here for magnets.", "Spin–orbit coupling, which is left out, may change this gap.", "Coordinates of k are in the reciprocal axes of the conventional cell.", "The remaining notes are on the crystal's structure and ground state.", "Nearly all the compounds of Fr from which the hull is built are copies of like elements' compounds, so a missing competing phase is likelier than usual.", "r²SCAN binds monovalent Cu in halides too weakly against divalent Cu and the metal, by 0.3 to 0.5 eV for each Cu atom in our tests against measurement. So it makes the real CuCl, CuBr and CuI unstable, and halides with less Cu too stable.", "Without a U, r²SCAN+rVV10 can turn an insulating oxide or halide with moments into a metal.", "r²SCAN+rVV10 can give a metal moments that are too large, or that the real one lacks, and can choose the wrong order."], "caution": "The crystal's structure or ground state is in some doubt; see the notes after the results.", "structure": {"cell": {"a": 13.26, "b": 7.385, "c": 8.044, "beta": 117.91}, "sites": [["Fr", "4i", 0.2239, 0, 0.7121], ["K", "2a", 0, 0, 0], ["Cu", "4i", 0.4424, 0, 0.302], ["Cl", "4i", 0.2579, 0, 0.1975], ["Cl", "8j", 0.0428, 0.26, 0.3134]], "relaxed_in": "r²SCAN+rVV10", "starting_structure": "a guess, made by putting other elements into another crystal's structure, with its cell estimated from like compounds, by learned potentials and a fit to DFT's volumes"}, "values": {"band_gap_eV": 0.2, "gap_type": "indirect", "valence_top_at": "zone-boundary point k = (0, 0, 0.5)", "conduction_bottom_at": "near k = (0, 0.53, 0.5)", "least_direct_gap_eV": 0.4, "least_direct_gap_at": "zone-boundary point k = (1, 0, 0)", "band_gap_with_spin_orbit_eV": null, "sizes_of_the_largest_moments_within_atomic_spheres_μB": {"Cu": 0.36}}, "ground_state": {"method": "r²SCAN+rVV10", "program": "dft", "energy_above_hull_meV_per_atom": 40, "band_gap_eV": 0.0, "band_gap_with_spin_orbit_eV": 0.0, "magnetic_order": "ferromagnetic", "kind_of_order_is_decided_in_this_method": false}, "notes_on_the_results": {"notes": ["Both edges belong to the minority spin.", "The remaining notes are on the crystal's structure and ground state.", "The crystal's relaxation moved far from the starting structure.", "The magnetic order is undecided, since the lowest states are too close to rank with confidence.", "The ground state's Fermi level lies about 0.2 eV above a gap of about 0.5 eV, with 1 electron between them for every 11 atoms, and about 0.2 eV below a gap of about 3.2 eV, with 1 hole between them for every 11 atoms."]}, "run_times": {"this_property": ["HSE06 single point with band energies, 3 runs (11 atoms, 48 k-points, spin-polarised): from 48 s to 67 s (both of those: bands at 6 k-points) on 32 vCPUs, summing to 2.9 min.", "PBEsol+U single point, 2 runs (11 atoms, 2×2×2 k-mesh, spin-polarised): 9 s each on 4 vCPUs (AMD EPYC).", "PBEsol+U search for the lowest filling of the orbitals (11 atoms, 2×2×2 k-mesh, spin-polarised, light settings): 18 s on 4 vCPUs (AMD EPYC).", "Together these used 94 vCPU-minutes."]}}